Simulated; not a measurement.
{"film": "amorphous In–Sc oxide (In:Sc = 5:1)", "defect": "one H in an oxygen vacancy", "method": "Plane-wave PAW DFT in our DFT code, at the one k-point (¼, ¼, ¼) and at the film's own fixed lattice. r²SCAN found the structures, with the middle of a smooth cutoff at 330 eV in the searches and then at 540 eV. HSE06, DD-PBE0 and HISS are single points at those structures, at 510 eV. DD-PBE0 has 1/ε∞ = 0.246 of exact exchange, by the film's calculated ε∞, and HISS is a double range-separated hybrid. An even number of electrons was relaxed without spin, and then tested for a lower magnetic state in r²SCAN, but in the hybrids only at saddles with a narrow gap. \"HSE06, relaxed\" is no single point, but has each structure converged again in HSE06. At each charge DFT relaxed starting structures about the site, and for a full shell that stayed there a learned potential proposed more. The lowest form at the site was taken, which needn't be the lowest in the cell. Where hops were searched, it then settled, step by step, into any lower minimum that it reaches with its electrons kept, either over less than 0.2 eV or, if that minimum is no hop away, by a way no higher than its lowest hop. Values are for the settled form unless they say otherwise. Only forms with the H on metal were searched, and a hydroxyl beside trapped electrons may lie lower, as one did by 1.1 eV in r²SCAN in a cell of amorphous SnO₂. Further electrons count as the defect's if a metal within 4.2 Å of the H has a good share of them, so their trap may be a new bond beside it. Some starts at −1 moved metals, an O or the H by 1 to 3 Å to make room for one, and how fast such a form arises is unknown. The learned potential followed up only the first round of those starts, and only where that gave a new or lower form. A formation energy has the Fermi level at the conduction edge, counts O from ½O₂ and H from ½H₂ at rest, and has Kumagai and Oba's correction for a charge's images. A level (q/q′) is the Fermi level at which those charges tie. Levels are counted from the same method's conduction edge in the perfect cell, with its atoms at rest, so a negative one is in the gap and a positive one in the band. A hop moves an O or H by over 1.5 Å to another site, or changes what an H is bonded to. It keeps any trapped electrons at every minimum and saddle on its way, and in r²SCAN has a barrier back of at least 0.15 eV. Its barrier is r²SCAN's highest saddle over the start, with no zero-point energy or correction for images. Where it has several, those within 0.1 eV of that one were tested too, and some lower ones, as where its prefactor is large. Its rate adds the waiting time over any of them that lengthens the wait by a quarter or more in some method. An untested one may still be the slowest. A rate is along that one way, and counts no time in any minimum but the start. A hop's end may fall further. A single hop may be undone, so these aren't the activation energies of diffusion. Rates are from harmonic transition-state theory with quantum modes and no thermal expansion, times Skodje and Truhlar's tunnelling factor for a parabolic barrier. A prefactor is one saddle's rate divided by exp(−barrier/kT), so it includes the zero-point energy, which the barrier leaves out. Every method's rate has r²SCAN's prefactor, in which any other mode within 15 cm⁻¹ of zero counts as 15. A site that has no such form, as one that traps nothing, has no value. A hop is a site's lowest of its sort in r²SCAN, even where the defect would sooner ionise. A site has no value where none of that sort was converged, and may have none where its search suggests a lower one, so those that have one needn't be typical. Nor has it one in a method in which the hop is shallow, with a filled level at its start or a counted saddle over the conduction edge or within 0.3 eV of it. Two sites of a cell that give the same values, as where they lead to one form, count once. Each quantity is over the sites that have it in all the methods shown, and a method that lacks over a fifth of its sites isn't shown. Sites are grouped by the metals about the vacant site, the hydroxyl's O or the hydride, and for a level about the O that was taken out.", "film's_making": "The film is modelled by 6 cubic and periodic cells of 150 atoms, with no surface and no hydrogen of their own. They're fully oxidised (In at +3, Sc at +3), so no cation dopes them, and they have no carriers. A learned potential cooled each from a melt, at 30 K/ps from 1,900 to 700 K, at no pressure. Its cations began mixed at random, and cells so small can't show whether they would separate. 2 more of this film's cells were dropped for beginning to crystallise. r²SCAN relaxed the cells to zero pressure, though a cube keeps a shear stress, mostly of 1 to 2 GPa, and aged them: it put a vacancy (neutral, and +2) or a proton at each O, or a hydride beside each metal atom, relaxed, undid that and relaxed again, and kept forms that were over 0.04 eV lower with no O–O or metal–metal bond. A wider search can still find lower ones. A sputtered or ALD film isn't made so, and its structure may differ.", "known_errors": {"levels": "A random sample of defects was repeated, across some tens of amorphous oxides of In or Sn with various other cations. At the same structures, 34 r²SCAN levels differed in VASP by 0.03 eV, and 70 formation energies by 0.05 (root mean squares; 2 and 4% of the gap). From each method's conduction edge, 136 levels lay on average 0.53 eV higher in r²SCAN than in the RPA with G₀W₀'s edge, and 0.38 higher in HSE06 (20 and 14% of G₀W₀'s gap). DD-PBE0's and HISS's differed from the RPA's by 2 and 4% of it (root mean squares), though their gaps are 19 and 23% wider. None of those was a one-electron level, or that of a hydroxyl's own search. The following tests are of the same methods in amorphous In–Ga–Zn oxides, and not in this film. At 34 sites r²SCAN's search was repeated with twice the effort and another seed. Of their 60 forms, 49 kept their energy within 0.05 eV. Seven came out lower, by up to 0.4 eV (about 30% of r²SCAN's gap), and four higher, by up to 0.75. Forms in five compositions were relaxed again in cells eight times as large, in r²SCAN at the lower cutoff and with no new search. Some bare vacancies then gave their electrons to the band, and fell by 0.4 to 1.5 eV (30% of r²SCAN's gap or more), so the small cell can hold forms that a film wouldn't. They were all three neutral ones whose filled level lay within 0.3 eV of the conduction edge, three of 13 from there to 0.7, and seven of nine at +1 within 0.6, but none of 13 deeper forms. With electrons kept at the defect, 39 levels moved by 0.05 eV (root mean square; 4% of that gap), and 81 formation energies by 0.06, but 20 others, in which more than five atoms move over 0.5 Å, by 0.18 (15%). Those tests were made before starts that rearrange the film were added at −1. With about twice the starts, that form's energy then stayed within 0.05 eV at 11 of 16 sites, fell at two, by up to 0.7 eV (about half of r²SCAN's gap), and rose at three, by up to 0.5. In cells eight times as large, 20 forms with two electrons trapped beside one H were relaxed again too. Five of the nine whose filled level lay over r²SCAN's conduction edge or within 0.3 eV of it gave them to the band, but none of 11 deeper ones. With their electrons kept, their levels moved by 0.05 eV (root mean square; 3% of r²SCAN's gap).", "hops": "A random sample of defects was repeated, across some tens of amorphous oxides of In or Sn with various other cations. At the same structures, 55 r²SCAN barriers differed in VASP by 0.04 eV (root mean square; 5% of their mean). Against the RPA at the same structures, 227 barriers differed by 14% of their mean in r²SCAN, 8% in HSE06, 7% in DD-PBE0 and 18% in HISS (root mean squares). On average r²SCAN's were 7% lower, and HISS's 7% higher. The following tests are of the same methods in amorphous In–Ga–Zn oxides, and not in this film. At 34 sites r²SCAN's search was repeated with twice the effort and another seed. Of their 50 lowest barriers, 37 stayed within 0.05 eV. The rest moved by a median of 24%, and three several-fold, mostly as the defect began in another form. At the full cutoff and with opposite finite differences, 12 hops' r²SCAN prefactors moved by 0.08 of a decade (root mean square; 20%), but the harmonic approximation itself wasn't tested. Converged again in cells eight times as large, in r²SCAN at the lower cutoff, 61 barriers moved by 0.10 eV (root mean square; 12% of their mean), and most where the defect rearranges the film widely. Nine more had saddles whose filled level lay over r²SCAN's conduction edge or within 0.3 eV of it, and at least four of those ionised. Even with their electrons kept at the defect, the nine fell by 25% on average (17% in HSE06 at those structures), and two by over 75%."}, "lab_check": {"levels": "Nothing that this method gives for defects in this film has been checked against measurements. Against six measured amorphous oxides with Sn or Mg, HSE06's gaps were on average 31% too narrow, and HISS's and DD-PBE0's 12 and 15% off (root mean squares). What follows is of the same method in oxides of In, Ga and Zn alone. We found no measured thermodynamic level or formation energy of this defect in an amorphous film, so those and their trends with composition are unchecked. In crystalline ZnO, r²SCAN makes H on an O site a shallow donor, as is observed. Five of hydrogen's harmonic wavenumbers in crystalline ZnO and In₂O₃ were 5.3% from measured ones in r²SCAN (root mean square, with the stretches' anharmonicity taken out), which just misses our bar of 5%. This defect's two were 8% low and 5% high. HSE06's gap of amorphous InGaZnO₄ is 21% under measured ones, and DD-PBE0's and HISS's are 8 to 9% over.", "hops": "Nothing that this method gives for defects in this film has been checked against measurements. Against six measured amorphous oxides with Sn or Mg, HSE06's gaps were on average 31% too narrow, and HISS's and DD-PBE0's 12 and 15% off (root mean squares). What follows is of the same method in oxides of In, Ga and Zn alone. We found no measured barrier or rate that is known to be this defect's, so these values are unchecked. Models of films' anneals and transistors' drift that were built on like calculations have missed their tests against measurements."}, "density_g/cm³": 6.45, "sites": "6 in 6 cells, each chosen at random, apart from its cell's others", "mean_gap_eV": {"r²SCAN": 1.51, "HSE06": 2.43, "DD-PBE0": 3.09, "HISS": 3.31, "HSE06, relaxed": 2.49}, "sites_that_trap_no_further_electrons_in_r²SCAN,_which_alone_searched_them": 0, "other_sites_by_their_stable_charge_at_the_conduction_edge,_before_any_hop": {"r²SCAN": {"+1": 6}, "HSE06": {"+1": 6}, "DD-PBE0": {"+1": 6}, "HISS": {"+1": 6}, "HSE06, relaxed": {"+1": 6}}, "sites_whose_lowest_way_out_found_in_r²SCAN_is_to_ionise,_by_charge": {"+1": 2}, "the level (+1/−1) from the conduction edge, in eV": {"sites": 6, "mean": {"r²SCAN": 1.03, "HSE06": 0.9, "DD-PBE0": 0.6, "HISS": 0.68, "HSE06, relaxed": 0.85}, "standard_deviation": {"r²SCAN": 0.25, "HSE06": 0.22, "DD-PBE0": 0.22, "HISS": 0.22, "HSE06, relaxed": 0.21}, "least": {"r²SCAN": 0.54, "HSE06": 0.51, "DD-PBE0": 0.21, "HISS": 0.33, "HSE06, relaxed": 0.47}, "most": {"r²SCAN": 1.23, "HSE06": 1.11, "DD-PBE0": 0.81, "HISS": 0.92, "HSE06, relaxed": 1.07}, "note": "At 1 of the film's sites the form at charge −1 lies over 1 eV above another trap that its search found, and such sites raise the mean. At 3 of those 6 sites it rests on a form that is shallow in r²SCAN, with a filled level over the conduction edge or within 0.3 eV of it, and half or more of such forms ionised in a larger cell of an In–Ga–Zn oxide."}, "the level (+1/−1) from the conduction edge once each charge has made the most downhill of its lowest few hops, if any, in eV": {"sites": 6, "mean": {"r²SCAN": 1.12, "HSE06": 1.0, "DD-PBE0": 0.71, "HISS": 0.77, "HSE06, relaxed": 0.96}, "standard_deviation": {"r²SCAN": 0.13, "HSE06": 0.15, "DD-PBE0": 0.15, "HISS": 0.18, "HSE06, relaxed": 0.15}, "least": {"r²SCAN": 1.01, "HSE06": 0.86, "DD-PBE0": 0.57, "HISS": 0.6, "HSE06, relaxed": 0.83}, "most": {"r²SCAN": 1.34, "HSE06": 1.25, "DD-PBE0": 0.95, "HISS": 1.06, "HSE06, relaxed": 1.2}, "note": "At 1 of the film's sites the form at charge −1 lies over 1 eV above another trap that its search found, and such sites raise the mean. At 3 of those 6 sites it rests on a form that is shallow in r²SCAN, with a filled level over the conduction edge or within 0.3 eV of it, and half or more of such forms ionised in a larger cell of an In–Ga–Zn oxide."}, "the formation energy at charge +1, in eV": {"sites": 6, "mean": {"r²SCAN": 3.18, "HSE06": 3.09, "DD-PBE0": 3.4, "HISS": 3.67, "HSE06, relaxed": 3.12}, "standard_deviation": {"r²SCAN": 0.18, "HSE06": 0.24, "DD-PBE0": 0.24, "HISS": 0.31, "HSE06, relaxed": 0.24}, "least": {"r²SCAN": 2.88, "HSE06": 2.75, "DD-PBE0": 3.06, "HISS": 3.3, "HSE06, relaxed": 2.79}, "most": {"r²SCAN": 3.38, "HSE06": 3.4, "DD-PBE0": 3.7, "HISS": 4.12, "HSE06, relaxed": 3.43}}, "the formation energy at charge −1, in eV": {"sites": 6, "mean": {"r²SCAN": 5.23, "HSE06": 4.89, "DD-PBE0": 4.6, "HISS": 5.03, "HSE06, relaxed": 4.82}, "standard_deviation": {"r²SCAN": 0.51, "HSE06": 0.51, "DD-PBE0": 0.52, "HISS": 0.59, "HSE06, relaxed": 0.5}, "least": {"r²SCAN": 4.2, "HSE06": 3.9, "DD-PBE0": 3.6, "HISS": 3.97, "HSE06, relaxed": 3.84}, "most": {"r²SCAN": 5.55, "HSE06": 5.34, "DD-PBE0": 5.05, "HISS": 5.58, "HSE06, relaxed": 5.23}, "note": "At 1 of the film's sites the form at charge −1 lies over 1 eV above another trap that its search found, and such sites raise the mean. At 3 of those 6 sites it rests on a form that is shallow in r²SCAN, with a filled level over the conduction edge or within 0.3 eV of it, and half or more of such forms ionised in a larger cell of an In–Ga–Zn oxide."}, "the trapped electrons' Kohn–Sham level, where it's the highest filled one, at charge −1, from the conduction edge, in eV": {"sites": 6, "mean": {"r²SCAN": -0.3, "HSE06": -0.77, "DD-PBE0": -1.4, "HISS": -1.22, "HSE06, relaxed": -0.93}, "standard_deviation": {"r²SCAN": 0.33, "HSE06": 0.41, "DD-PBE0": 0.43, "HISS": 0.52, "HSE06, relaxed": 0.28}, "least": {"r²SCAN": -0.7, "HSE06": -1.21, "DD-PBE0": -1.85, "HISS": -1.73, "HSE06, relaxed": -1.22}, "most": {"r²SCAN": 0.24, "HSE06": -0.06, "DD-PBE0": -0.65, "HISS": -0.3, "HSE06, relaxed": -0.45}, "note": "It leaves out any site whose level is buried in the valence band in one of these methods, and so may be too shallow. At 3 of those 6 sites it rests on a form that is shallow in r²SCAN, with a filled level over the conduction edge or within 0.3 eV of it, and half or more of such forms ionised in a larger cell of an In–Ga–Zn oxide."}}